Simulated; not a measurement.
{"formula": "Ir2Ga2Si", "space_group": "P-3m1", "property": "optical response and colour of a metal", "method": {"name": "r²SCAN", "program": "dft", "known_error": "In our tests on 21 metals, its reflectance near 633 nm missed the measured one by 4 percentage points in the median, but by 19 to 28 in copper, TiN and AuAl₂, and in an earlier test by 38 in VN."}, "notes": ["The spectrum is that of independent particles, without local fields or spin–orbit coupling. The free electrons' damping isn't calculated, but taken as 0.1 eV. The transitions between bands are smeared by 0.1 eV, and their lifetimes, which would smooth peaks and dips, are left out.", "A reflectance is a flat surface's at normal incidence, and the colour is that of its mirror reflection in daylight. They and ε are means over polarisations. The film is free-standing and has that mean ε, and the sunlight is AM1.5G. The sphere is far smaller than the wavelength, and a value for a range is a mean over photon energy. The dip is the lowest clear local minimum from 390 to 750 nm, and its place is only rough.", "The lowest plasmon is taken as the first energy at which ε₁ rises through zero with an ε₂ under 2, or under 5 if that zero is sharp. The strongest peak of energy loss can lie far higher. Over 8 eV ε₁ often grazes zero, so the plasmon can be many eV wide, and another zero could have counted. Its energy hasn't been tested against measurement."], "values": {"unscreened_plasma_energy_of_free_electrons_eV": 5.91, "least_unscreened_plasma_energy_over_polarisations_eV": 4.79, "polarisation_of_plasmon_and_onset": "across c", "lowest_plasmon_eV": 20.67, "interband_onset_eV": null, "reflectance_percent": {"450 nm": 45, "550 nm": 34, "633 nm": 40, "650 nm": 42}, "permittivity_at_633_nm": {"ε1": 3.3, "ε2": 8.0}, "dip_in_reflectance": {"wavelength_nm": 570, "reflectance_percent": 33}, "interband_ε2": {"0.5 eV": 31, "0.75 eV": 21, "1 eV": 10, "1.25 eV": 14, "1.5 eV": 9.0, "2 eV": 7.6, "3 eV": 14, "5 eV": 9.7}, "colour_CIELAB": {"L*": 66, "a*": 5, "b*": -10, "C*": 11}, "sunlight_absorbed_by_an_opaque_piece_percent": 46, "daylight_through_a_10_nm_film_percent": 41, "width_of_hyperbolic_range_eV": 0.0, "absorption_of_a_small_sphere_in_water_um2_per_um3": {"400 to 700 nm": 15, "700 to 1350 nm": 8.8}, "mean_interband_ε2_from_800_to_2500_nm": 16}, "structure": {"cell": {"a": 4.04, "c": 5.368}, "sites": [["Ir", "2d", "1/3", "2/3", 0.1525], ["Ga", "2d", "1/3", "2/3", 0.6265], ["Si", "1a", 0, 0, 0]], "relaxed_in": "r²SCAN", "starting_structure": "a calculated one from the Alexandria database"}, "ground_state": {"method": "r²SCAN", "program": "dft", "energy_above_hull_meV_per_atom": 100, "magnetic_order": "none"}, "notes_on_the_results": {"notes": ["The free electrons' plasma energy is 5.91 eV (6.4 across c and 4.8 along c). The plasmon is given for light polarised across c, where the crystal conducts best. That polarisation's ε₁ first rises through zero at 2.02 eV, but with an ε₂ of 6.8 that is too damped to count as a plasmon. The lowest zero that is sharp, or has little loss, is the plasmon at 20.67 eV.", "Up to 8 eV, the mean ε₂ of the transitions between bands has local peaks of 33 at 0.4 eV, 16 at 2.8 eV and 12 at 6.3 eV. For light polarised across c, the ε₂ of the transitions between bands is already over 1 at 0.3 eV, the lowest energy that is looked at, so no onset is given. A clear window, in which it stays under 1 just above the plasmon, is looked for only where the plasmon lies under 5 eV.", "At 633 nm, by axis, ε is −1.3 + 7.3i across c and 12 + 9.6i along c. Depending on the polarisation, it reflects 41% across c and 38% along c, a contrast of 3 points.", "Between 0.5 and 5 eV, a small sphere of it in water absorbs with its most prominent peak at 1.96 eV, where its cross-section for each volume is 19 μm² per μm³ and ε is −1.2 + 7.3i for the polarisation that absorbs most. By 5 eV that cross-section has risen further, to 37. The sphere's plasmon needs ε₁ near −3.5 and a small ε₂.", "From 1.29 eV to 2.02 eV, ε₁ is negative for one polarisation and positive for another, and that is the widest of several such stretches. But to count as hyperbolic it has to be larger in size than ε₂ in both, and no such range is 0.05 eV wide. Within that stretch it comes nearest at 1.55 eV, where ε is −10 + 11i across c and 6.4 + 6.6i along c."]}, "run_times": {"this_property": ["r²SCAN single point with independent-particle optics (5 atoms, 972 k-points, 67 bands, k·p interpolation between the k-points): 27 s on 4 vCPUs (AMD EPYC)."]}}